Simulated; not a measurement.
{"formula": "LiB13C2", "space_group": "Imma", "property": "Seebeck coefficient against doping and temperature", "of": {"carriers": "electrons"}, "method": {"name": "Boltzmann equation at a constant relaxation time, on HSE06's bands with spin–orbit coupling, as our own script fitted them to its levels and r²SCAN's", "program": "The DFT code and BoltzTraP2 26.3.1", "known_error": "In our only tests with gaps over 1 eV in r²SCAN, on three oxides and TiCoSb, whose gaps reach 2.2 eV, it fell short of all 14 measured coefficients, typically by a third."}, "notes": ["BoltzTraP2 interpolated the bands from 326 k-points that symmetry leaves distinct, and misses further points near the edges by about 2 meV.", "Each mass is that of one parabolic band with as many electrons and the same conductivity or Seebeck coefficient.", "The values without an axis are for grains of all orientations side by side.", "While one sign of carrier conducts, the coefficient depends on how the relaxation time changes with energy, and not on its length. The second set of values has scattering in proportion to the density of states, which in doped crystals missed measurements by more, nearly always falling short, and sometimes had the wrong sign.", "Doping only moves the Fermi level in the static crystal's bands, which is crude at 10²¹ per cm³. Phonon drag and polarons are left out, and whether the crystal can be so doped or so heated isn't calculated.", "The remaining notes are on the crystal's structure and ground state.", "The gap in r²SCAN is typically 20 to 30% too narrow, by our tests."], "caution": "Some of these results are doubtful; see the notes after them.", "values": {"net_doping_per_cm3": [1e+18, 1e+19, 1e+20, 1e+21], "seebeck_coefficient_microvolt_per_K": {"300 K": [-558, -361, -176, -55], "600 K": [-655, -457, -264, -105], "900 K": [-714, -516, -320, -145]}, "seebeck_coefficient_with_scattering_by_density_of_states_microvolt_per_K": {"300 K": [-509, -312, -130, -24], "600 K": [-597, -399, -208, -55], "900 K": [-650, -452, -257, -87]}, "seebeck_coefficient_by_axis_microvolt_per_K": {"a": {"300 K": [-539, -342, -153, -47], "600 K": [-628, -430, -238, -94], "900 K": [-690, -492, -298, -134]}, "b": {"300 K": [-564, -366, -181, -56], "600 K": [-660, -462, -268, -105], "900 K": [-716, -518, -322, -145]}, "c": {"300 K": [-592, -394, -205, -63], "600 K": [-687, -488, -293, -117], "900 K": [-736, -538, -341, -154]}}, "conductivity_over_relaxation_time_1e18_per_ohm_m_s": {"300 K": [0.032, 0.32, 3.2, 29], "600 K": [0.03, 0.3, 3.0, 27], "900 K": [0.028, 0.28, 2.8, 26]}, "conductivity_over_relaxation_time_by_axis_1e18_per_ohm_m_s": {"a": {"300 K": [0.035, 0.35, 3.2, 19], "600 K": [0.027, 0.27, 2.6, 19], "900 K": [0.022, 0.22, 2.2, 18]}, "b": {"300 K": [0.048, 0.48, 4.8, 47], "600 K": [0.047, 0.47, 4.7, 44], "900 K": [0.045, 0.45, 4.5, 42]}, "c": {"300 K": [0.013, 0.14, 1.5, 20], "600 K": [0.017, 0.17, 1.7, 19], "900 K": [0.018, 0.18, 1.8, 18]}}, "fermi_level_above_the_conduction_band_bottom_eV": {"300 K": [-0.1, -0.04, 0.03, 0.19], "600 K": [-0.27, -0.15, -0.02, 0.18], "900 K": [-0.45, -0.27, -0.08, 0.15]}, "conductivity_mass_in_electron_masses": {"300 K": [0.87, 0.87, 0.89, 0.98], "600 K": [0.93, 0.93, 0.94, 1.0], "900 K": [0.99, 1.0, 1.0, 1.1]}, "seebeck_mass_in_electron_masses": {"300 K": [1.7, 1.7, 1.7, 1.9], "600 K": [1.8, 1.8, 1.8, 1.9], "900 K": [1.8, 1.8, 1.8, 1.9]}, "highest_power_factor_over_relaxation_time_1e10_W_per_m_K2_s": {"300 K": 10, "600 K": 31, "900 K": 54}, "doping_at_that_power_factor_per_cm3": {"300 K": 3e+20, "600 K": 7e+20, "900 K": 1e+21}, "seebeck_coefficient_at_that_power_factor_microvolt_per_K": {"300 K": -116, "600 K": -127, "900 K": -145}, "gap_of_these_bands_eV": 3.39}, "structure": {"cell": {"a": 5.664, "b": 10.81, "c": 8.028}, "sites": [["Li", "4e", 0, 0.25, 0.1962], ["B", "4e", 0, 0.25, 0.8641], ["B", "8h", 0, 0.0738, 0.6772], ["B", "8h", 0, 0.1667, 0.4878], ["B", "16j", 0.1604, 0.0689, 0.3408], ["B", "16j", 0.2469, 0.0717, 0.9485], ["C", "8h", 0, 0.1193, 0.8704]], "relaxed_in": "r²SCAN", "starting_structure": "a calculated one from the Materials Project"}, "ground_state": {"method": "r²SCAN", "program": "dft", "energy_above_hull_meV_per_atom": 0, "magnetic_order": "none"}, "notes_on_the_results": {"notes": ["The bands are r²SCAN's, corrected by a fit to HSE06's own levels at 50 k-points. Near the edges the fit misses a point that is left out of it by about 7 meV, on average.", "The bands have a gap of 3.39 eV, against a gap of 2.81 eV in r²SCAN with spin–orbit coupling.", "Within 0.3 eV of their bottom, the conduction bands have minima at a point near k = (0.2, 0, 0.01) (2 valleys), at the zone-boundary point k = (0.5, 0, 0.5) (2 valleys, 0.10 eV higher), at Γ (one valley, 0.19 eV higher) and at the zone-boundary point k = (0.5, 0, 0.5) (2 valleys, 0.29 eV higher). Here k is in the reciprocal axes of the conventional cell. Valleys with a barrier of under 15 meV between them count as one.", "The highest power factor is sought among the dopings of 10¹⁷ to 10²¹ per cm³ that give the coefficient the carriers' own sign, and leave the Fermi level within 0.5 eV of the gap. At 900 K it is still rising at one of those limits."]}, "run_times": {"this_property": ["r²SCAN+SOC single point with band energies, 7 runs (32 atoms, 45 k-points): from 7 s (bands at 8 k-points) to 43 s (bands at 94 k-points) on 16 vCPUs (AMD EPYC), summing to 2.9 min.", "Gaussian-process model of a hybrid's correction to the bands, 4 runs: 2 s each on 4 vCPUs (AMD EPYC), summing to 8 s.", "HSE06+SOC single point with band energies, 3 runs (32 atoms, 3×3×3 k-mesh, light settings): from 57 s (bands at 12 k-points) to 2.0 min (bands at 18 k-points) on 16 vCPUs (AMD EPYC), summing to 3.9 min.", "BoltzTraP2, band interpolation and Boltzmann transport (32 atoms, 11 bands, 326 irreducible k-points): 4 s on 4 vCPUs (AMD EPYC).", "BoltzTraP2, band interpolation and search for valleys (32 atoms, 11 bands, 326 irreducible k-points): 2 s on 4 vCPUs (AMD EPYC).", "Together these used 1.8 vCPU-hours."]}}